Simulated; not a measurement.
{"material": "amorphous Al₆₉Hf₃₁ oxynitride with 20% N", "nominal_atomic_percent": {"Al": 27.55, "Hf": 12.38, "N": 12.01, "O": 48.06}, "how_its_cells_were_made": "The learned potential PET-MAD-S 1.6 cooled 6 melts of about 100 atoms (starting temperature 4000 to 4400 K) at 89 to 97 K/ps, with its pressure corrected to DFT's, to 45% of their starting temperature, and then to 300 K in a few ps. VASP, in r²SCAN+rVV10 without spin, then relaxed each glass's atoms and volume at 0 K. Springs kept the hot anions from pairing. So fast a quench leaves more disorder than a real glass has, and the composition may really crystallise or unmix.", "cell": "Number 6 of 6. One cell's values scatter about the glass's.", "atoms_in_the_cell": {"Al": 28, "Hf": 12, "N": 12, "O": 48}, "structure": {"method": "A learned potential's quench, last relaxed in r²SCAN+rVV10 by our DFT code.", "cubic_cell_side_angstrom": 10.452, "positions_angstrom": {"Al": [[1.74, 0.17, 7.29], [9.4, 8.43, 6.93], [4.88, 6.0, 4.74], [9.78, 7.75, 3.5], [1.31, 6.19, 8.06], [2.12, 1.26, 9.97], [9.41, 0.1, 3.47], [7.11, 10.44, 0.03], [1.71, 6.44, 0.62], [1.94, 6.35, 3.05], [8.77, 3.1, 6.58], [4.42, 5.31, 2.17], [8.27, 6.17, 7.38], [4.53, 9.81, 9.49], [4.22, 6.63, 9.75], [7.0, 1.25, 4.99], [9.93, 10.26, 9.12], [7.21, 0.1, 7.62], [8.29, 2.59, 9.12], [2.03, 1.16, 4.37], [1.25, 8.3, 5.78], [3.27, 3.9, 8.77], [7.25, 5.28, 2.82], [7.31, 2.6, 2.08], [0.9, 3.2, 7.11], [4.81, 2.72, 3.92], [9.58, 5.14, 1.72], [9.74, 2.13, 0.92]], "Hf": [[3.4, 8.62, 3.72], [6.57, 7.91, 1.67], [3.91, 8.39, 7.0], [6.67, 5.08, 10.4], [4.41, 1.2, 6.59], [6.8, 8.57, 4.83], [2.18, 3.13, 1.73], [1.5, 9.59, 1.39], [5.85, 4.02, 7.24], [10.0, 2.96, 3.92], [9.12, 7.45, 9.95], [4.6, 0.43, 1.84]], "N": [[6.07, 10.37, 6.12], [3.5, 10.24, 7.87], [3.26, 0.05, 0.23], [2.72, 10.39, 2.93], [1.88, 4.49, 7.83], [2.56, 5.1, 1.69], [8.58, 9.49, 8.16], [9.95, 6.84, 7.93], [5.2, 6.48, 0.84], [8.5, 4.07, 3.03], [2.16, 7.8, 1.8], [7.98, 6.19, 1.24]], "O": [[8.39, 3.28, 0.41], [4.02, 2.37, 2.23], [10.33, 3.71, 5.75], [8.95, 1.49, 2.4], [4.82, 7.89, 5.29], [0.06, 6.19, 2.97], [0.55, 9.39, 7.04], [5.55, 9.41, 0.59], [2.64, 9.53, 5.52], [2.71, 2.9, 10.12], [5.02, 5.58, 6.42], [5.4, 9.15, 3.09], [6.09, 0.18, 8.99], [7.74, 7.56, 6.32], [7.93, 8.89, 0.47], [1.85, 7.4, 4.44], [9.77, 3.04, 8.12], [0.95, 0.81, 8.76], [3.82, 6.57, 3.38], [10.01, 8.14, 5.21], [6.28, 1.84, 3.44], [7.8, 4.61, 6.71], [6.5, 1.29, 1.06], [2.44, 6.61, 9.52], [8.46, 2.22, 5.1], [4.68, 8.06, 8.83], [0.24, 0.9, 4.32], [5.8, 2.66, 5.72], [4.61, 4.43, 3.85], [10.28, 9.25, 2.65], [3.77, 1.55, 4.76], [4.3, 2.76, 7.85], [1.66, 2.81, 3.65], [7.71, 1.83, 7.54], [8.04, 8.04, 3.25], [0.01, 6.1, 0.32], [1.82, 1.7, 6.41], [6.12, 4.18, 1.79], [7.52, 6.37, 9.0], [0.14, 9.0, 10.2], [6.34, 6.43, 3.77], [0.15, 3.61, 1.65], [6.84, 3.65, 9.0], [0.92, 1.35, 0.88], [4.67, 5.02, 9.11], [7.96, 10.25, 4.41], [8.87, 1.01, 10.05], [2.23, 7.35, 7.01]]}}, "density": {"method": "The volume that VASP's r²SCAN+rVV10 gave after the learned potential's quench.", "known_error": "It was 4% from the measured density (root mean square) in 45 oxide glasses and dense films.", "g_per_cm3": 5.57}, "thermal_conductivity": {"method": "Calculated by the harmonic theory of Allen and Feldman, in r²SCAN+rVV10 without spin, by our plane-wave PAW DFT code. That relaxed the cell's atoms again at its volume, to 0.003 eV/Å, and found its force constants by perturbation theory, at 500 eV and Γ. They were interpolated to 4×4×4 wavevectors, with the long-ranged forces of the Born charges. A mode's diffusivity sums its couplings to the others by the heat flux, and we gave that sum's delta function a Gaussian's standard deviation of 1.4 meV, which is four spacings of the lower half of the modes. The modes have Bose–Einstein statistics, and the structure is frozen at every temperature. Anharmonicity, the long free paths of sound waves, any electrons' heat and a film's interfaces are left out.", "known_error": "It usually reads low, and it failed its check on films. For about 55 bulk oxide glasses at room temperature, it gave a median 0.8 of the measured value, and 0.65 to 1.1 for eight in ten. About a quarter of those were measured as diffusivities, which we multiplied by our own heat capacities. For 19 oxide and nitride films the median was 0.8 too, but that range was 0.5 to 1.6, and it predicted the changes between one laboratory's films no better than assuming none. In–Zn and In–Ga–Zn oxides read 0.45 to 0.75, and no oxide of Hf or Zr could be checked. Other temperatures are nearly unchecked, and the cold values can be much lower still, as Si₃N₄'s was at 100 K.", "at_300_k_w_per_m_k": 0.993, "along_x_y_and_z_at_300_k_w_per_m_k": [1.01, 0.966, 1.0], "by_temperature_w_per_m_k": {"100 K": 0.383, "150 K": 0.592, "200 K": 0.764, "250 K": 0.895, "300 K": 0.993, "400 K": 1.12, "500 K": 1.19, "600 K": 1.24}}, "dielectric_response": {"method": "Perturbation theory in r²SCAN+rVV10 by our DFT code, on a shifted 2×2×2 mesh, with the ions' part from the harmonic modes at Γ. One soft mode can dominate that part in a cell.", "known_error": "These weren't themselves checked against measurements. In 356 oxide cells both constants were a median 2% above those of a method in VASP, whose static constant erred by about 25% against measured oxides. That one was 1.6 to 1.8 times too high for five of nine films with much La or Zr, and only 0.4 to 0.6 of the four highest measured constants, those of Nb₂O₅, SrTa₂O₆, LaLuO₃ and a bismuth borate.", "electronic_dielectric_constant": 3.72, "static_dielectric_constant": 12.3, "mean_born_charges_e": {"Al": 2.85, "Hf": 4.5, "N": -2.53, "O": -2.15}}, "run_times": ["r²SCAN+rVV10 relaxation, perturbation theory with a field and Allen–Feldman sums in our DFT code (100 atoms): 498 s on 16 vCPUs (AMD EPYC)."]}